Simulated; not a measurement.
{"formula": "BaLaGaO4", "space_group": "P2_12_12_1", "property": "orbital make-up of the electronic states", "method": {"name": "r²SCAN, with Löwdin's projections of the states", "program": "our DFT code", "known_error": "In our tests on 61 crystals, our DFT code and VASP agreed within 0.05 eV on a centre and 1 point on a share nine times in ten, but another choice of orbitals often changes a share by 10 to 60% of itself, and typically moves a centre by 0.1 eV, or by 0.3 for an early metal's d and 0.7 for a metal's p."}, "notes": ["Our DFT code projects the states on free atoms' orbitals, made orthogonal by Löwdin's method, and our own script averages over energy, so counts and shares are approximate.", "A shell's centre is the mean energy of the middle 80% of its filled states, over all its element's atoms, and its marks are the means around their 10% and 90% points. Its count includes its share of the bonds, so a formally empty shell has one too.", "What a shell has below the lowest energy that is counted, as in the 2s bands of N, O and F, is left out, so its count can be short.", "Energies are from the valence-band top, and states are counted down to −12 eV, or −17 for Ba 5p and Ga 4s. A shell may have gaps between its marks, so its centre is a mean and needn't be a level. Weight in a distant band can pull a mark far out, and the centre too.", "The shares of the highest filled and the lowest empty state are means over any states that are degenerate with them. Those within 0.3 eV can differ, since a flatter band nearby can outweigh that state.", "The rest of the states lies in shells that aren't named, such as most elements' outer s, or in no orbital, as between the atoms. At the lowest empty state it is so large that the named shells are a poor description. Most metals' empty p shells aren't projected on, so their neighbours' counts and shares take in part of that weight.", "The empty d shell of Ba is projected on for the shares, and not for the counts.", "The d shells of Ba and La are wide enough to take in part of the neighbours' states, so their weight in the filled states can be too high.", "The f shell of La is empty in the free atom, so its count is mixed in from other states, and its weight in the filled states depends much on the projection.", "r²SCAN puts the empty f levels of La too low, so their share of the lowest empty states can be too high.", "These states are calculated without spin–orbit coupling, which would split Ba 5p.", "The remaining notes are on the crystal's structure and ground state.", "The gap in r²SCAN is typically 20 to 30% too narrow, by our tests."], "structure": {"cell": {"a": 5.913, "b": 7.264, "c": 10.011}, "sites": [["Ba", "4a", 0.0096, 0.0812, 0.4207], ["La", "4a", 0.0146, 0.2469, 0.7997], ["Ga", "4a", 0.0143, 0.5317, 0.4158], ["O", "4a", 0.0016, 0.4007, 0.5746], ["O", "4a", 0.1473, 0.7516, 0.4633], ["O", "4a", 0.2415, 0.4421, 0.3043], ["O", "4a", 0.2457, 0.9879, 0.1808]], "relaxed_in": "r²SCAN", "starting_structure": "a measured one from the Crystallography Open Database"}, "values": {"filled_shells": {"Ba 5p": {"electrons_per_atom": 5.9, "centre_eV": -10.58, "lower_mark_eV": -10.8, "upper_mark_eV": -9.7}, "La 5d": {"electrons_per_atom": 1.2, "centre_eV": -2.02, "lower_mark_eV": -4.3, "upper_mark_eV": -0.8}, "La 4f": {"electrons_per_atom": 0.2, "centre_eV": -1.16, "lower_mark_eV": -3.1, "upper_mark_eV": -0.3}, "Ga 4s": {"electrons_per_atom": 0.5, "centre_eV": -4.71, "lower_mark_eV": -6.5, "upper_mark_eV": -4.1}, "Ga 4p": {"electrons_per_atom": 0.8, "centre_eV": -2.58, "lower_mark_eV": -4.5, "upper_mark_eV": -1.6}, "O 2p": {"electrons_per_atom": 5.0, "centre_eV": -1.36, "lower_mark_eV": -3.4, "upper_mark_eV": -0.3}}, "shares_within_0.3_eV_of_the_valence_band_top_percent": {"O 2p": 93, "Ba 5d": 1, "La 4f": 1, "La 5d": 1, "the rest": 4}, "shares_within_0.3_eV_of_the_conduction_band_bottom_percent": {"La 5d": 33, "Ba 5d": 27, "La 4f": 13, "O 2p": 9, "Ga 4p": 4, "Ga 4s": 2, "the rest": 12}, "shares_of_the_highest_filled_state_percent": {"O 2p": 93, "La 4f": 1, "La 5d": 1, "the rest": 4}, "shares_of_the_lowest_empty_state_percent": {"La 5d": 9, "O 2p": 8, "Ba 5d": 6, "Ga 4s": 6, "Ga 4p": 3, "La 4f": 3, "the rest": 65}}, "ground_state": {"method": "r²SCAN", "program": "our DFT code", "energy_above_hull_meV_per_atom": 0, "magnetic_order": "none"}, "notes_on_the_results": {"notes": ["The highest energy at which Ba 5p holds most of the states is −10.31 eV, and the next band begins 5.20 eV above that."]}, "run_times": {"this_property": ["Our DFT code, r²SCAN single point with density of states, 2 runs (28 atoms, 60 k-points, 480-point k-mesh for the density of states): 97 s to 2.2 min each on 16 vCPUs (AMD EPYC).", "Of these, the runs added for the analysis of the shells used 26 vCPU-minutes.", "Of these, the runs added for the analysis of the band edges used 35 vCPU-minutes."]}}